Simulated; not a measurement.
{"formula": "AgP3S6", "space_group": "P2/c", "property": "phonon spectrum", "method": {"name": "harmonic phonons by finite displacements in r²SCAN+rVV10", "program": "Our DFT code for the forces and phonopy 4.13 for the interpolation, with our own scripts for the force constants and sums", "known_error": "In our tests of r²SCAN, 11 of 136 crystals with a measured structure had an imaginary mode, and in 7 crystals whose lowest mode was at 20i to 73i cm⁻¹, VASP's lay within 9 cm⁻¹ of it."}, "notes": ["The force constants are from frozen waves at 8 distinct wavevectors, on a superlattice that is at least 11 Å across.", "The LO–TO splitting is from Born charges and ε∞ found by perturbation theory in our DFT code with r²SCAN.", "The optical frequencies at Γ are without the shift of the longitudinal modes.", "The zone's boundary is listed only where a wave doubles the cell.", "The dispersion's lines are in the reciprocal axes of the conventional cell, and run from Γ up to the wave that doubles the primitive cell. A point with * is interpolated, which is least sure for the lowest branches, and can make a real mode imaginary. At ζ = 0 the longitudinal modes have their shift for that direction.", "A negative frequency is an imaginary one.", "Wavevectors q are in the reciprocal axes of the conventional cell.", "The remaining notes are on the crystal's structure and ground state.", "r²SCAN+rVV10 puts Cu's and Ag's filled d levels too high, so such a compound's gap is typically 0.6 to 1.1 eV too narrow, and can close."], "caution": "Some of these results are doubtful; see the notes after them.", "values": {"has_imaginary_modes": true, "most_imaginary_frequency_cm-1": -93, "most_imaginary_at": "q = (1/2, 0, 0)", "highest_frequency_cm-1": 658, "optical_frequencies_at_gamma_cm-1": [-88, -55, -21, -14, 35, 44, 50, 63, 67, 86, 87, 93, 104, 116, 119, 124, 125, 135, 142, 142, 146, 169, 170, 197, 200, 200, 203, 207, 213, 226, 229, 233, 235, 240, 244, 263, 265, 267, 274, 350, 358, 358, 358, 381, 389, 431, 437, 502, 502, 524, 524, 565, 566, 603, 609, 633, 655], "highest_longitudinal_frequency_at_gamma_cm-1": 658, "frequencies_at_zone_boundary_cm-1": {"q = (1/2, 0, 0)": [-93, -51, -19, 20, 23, 31, 43, 46, 50, 58, 61, 78, 80, 87, 98, 99, 111, 116, 126, 132, 133, 142, 152, 152, 168, 170, 193, 195, 200, 206, 208, 216, 220, 224, 233, 233, 243, 243, 262, 264, 266, 272, 352, 359, 359, 364, 380, 388, 433, 440, 497, 502, 524, 524, 566, 567, 607, 620, 628, 647], "q = (1/2, 1/2, 0)": [-88, -49, -19, -12, 22, 39, 44, 46, 48, 54, 63, 71, 85, 86, 89, 92, 106, 118, 130, 133, 137, 142, 146, 160, 167, 171, 193, 196, 198, 206, 213, 213, 222, 224, 232, 232, 241, 245, 263, 265, 266, 272, 354, 358, 359, 361, 380, 390, 435, 437, 498, 501, 522, 526, 566, 566, 609, 619, 640, 642], "q = (0, 1/2, 0)": [-84, -56, -21, -16, 13, 20, 34, 37, 42, 50, 64, 65, 77, 82, 86, 91, 113, 124, 129, 133, 137, 138, 143, 151, 170, 170, 197, 197, 201, 204, 209, 211, 228, 230, 233, 237, 242, 242, 262, 266, 266, 276, 351, 356, 356, 362, 381, 400, 432, 435, 501, 502, 522, 526, 566, 569, 603, 609, 655, 657], "q = (0, 1/2, 1/2)": [-70, -70, 24, 24, 42, 42, 49, 49, 70, 70, 81, 81, 96, 96, 117, 117, 126, 126, 145, 145, 152, 152, 158, 158, 169, 169, 180, 180, 209, 209, 214, 214, 220, 220, 233, 233, 241, 241, 256, 256, 264, 264, 342, 342, 364, 364, 387, 387, 448, 448, 500, 500, 553, 553, 566, 566, 623, 623, 634, 634], "q = (0, 0, 1/2)": [-67, -67, 26, 26, 43, 43, 52, 52, 69, 69, 76, 76, 100, 100, 118, 118, 126, 126, 144, 144, 148, 148, 161, 161, 170, 170, 180, 180, 209, 209, 213, 213, 220, 220, 235, 235, 238, 238, 255, 255, 265, 265, 343, 343, 364, 364, 388, 388, 448, 448, 501, 501, 556, 556, 565, 565, 622, 622, 634, 634], "q = (1/2, 1/2, 1/2)": [-66, -66, 23, 23, 39, 39, 57, 57, 73, 73, 87, 87, 100, 100, 116, 116, 121, 121, 140, 140, 154, 154, 158, 158, 168, 168, 179, 179, 207, 207, 213, 213, 220, 220, 232, 232, 239, 239, 256, 256, 263, 263, 342, 342, 362, 362, 388, 388, 450, 450, 501, 501, 550, 550, 566, 566, 620, 620, 636, 636], "q = (1/2, 0, 1/2)": [-63, -63, 25, 25, 42, 42, 56, 56, 70, 70, 85, 85, 100, 100, 115, 115, 125, 125, 142, 142, 150, 150, 161, 161, 169, 169, 179, 179, 207, 207, 212, 212, 220, 220, 234, 234, 238, 238, 255, 255, 264, 264, 342, 342, 362, 362, 388, 388, 450, 450, 501, 501, 550, 550, 566, 566, 620, 620, 636, 636]}, "dispersion_cm-1": {"(ζ, 0, 0)": {"ζ = 0": [-88, -35, -16, -14, 0, 0, 0, 35, 50, 50, 63, 67, 86, 87, 94, 104, 116, 119, 124, 125, 135, 142, 142, 146, 169, 170, 197, 200, 200, 203, 207, 213, 226, 229, 233, 235, 240, 244, 263, 265, 268, 274, 350, 358, 358, 363, 381, 389, 431, 439, 502, 502, 524, 524, 565, 566, 603, 612, 633, 655], "ζ = 1/4*": [-90, -43, -19, 14, 15, 21, 37, 41, 50, 50, 62, 73, 82, 86, 95, 101, 113, 118, 126, 129, 134, 142, 146, 148, 169, 170, 195, 197, 200, 205, 208, 215, 223, 227, 233, 233, 242, 244, 262, 265, 266, 273, 351, 358, 359, 363, 380, 388, 432, 440, 500, 502, 524, 524, 565, 566, 605, 616, 631, 651], "ζ = 1/2": [-93, -51, -19, 20, 23, 31, 43, 46, 50, 58, 61, 78, 80, 87, 98, 99, 111, 116, 126, 132, 133, 142, 152, 152, 168, 170, 193, 195, 200, 206, 208, 216, 220, 224, 233, 233, 243, 243, 262, 264, 266, 272, 352, 359, 359, 364, 380, 388, 433, 440, 497, 502, 524, 524, 566, 567, 607, 620, 628, 647]}, "(0, ζ, 0)": {"ζ = 0": [-88, -55, -21, -14, 0, 0, 0, 35, 44, 50, 63, 67, 87, 89, 93, 104, 116, 121, 124, 125, 135, 142, 142, 146, 170, 171, 198, 200, 200, 203, 207, 213, 228, 229, 235, 235, 240, 244, 263, 265, 267, 274, 350, 358, 358, 359, 381, 400, 431, 437, 502, 502, 524, 524, 565, 569, 603, 609, 655, 658], "ζ = 1/4*": [-86, -55, -22, -15, 10, 15, 24, 35, 43, 50, 63, 66, 82, 87, 91, 95, 114, 122, 127, 131, 134, 140, 143, 149, 169, 170, 197, 198, 200, 204, 208, 213, 228, 229, 234, 236, 240, 243, 262, 265, 266, 275, 350, 356, 357, 361, 381, 400, 432, 436, 501, 502, 522, 525, 565, 569, 603, 609, 655, 658], "ζ = 1/2": [-84, -56, -21, -16, 13, 20, 34, 37, 42, 50, 64, 65, 77, 82, 86, 91, 113, 124, 129, 133, 137, 138, 143, 151, 170, 170, 197, 197, 201, 204, 209, 211, 228, 230, 233, 237, 242, 242, 262, 266, 266, 276, 351, 356, 356, 362, 381, 400, 432, 435, 501, 502, 522, 526, 566, 569, 603, 609, 655, 657]}, "(0, 0, ζ)": {"ζ = 0": [-88, -24, -14, 0, 0, 0, 35, 38, 50, 63, 67, 86, 87, 92, 104, 116, 119, 124, 125, 133, 135, 142, 146, 151, 169, 170, 197, 200, 200, 206, 207, 226, 227, 229, 233, 235, 242, 244, 263, 265, 272, 274, 350, 358, 358, 370, 381, 389, 431, 437, 502, 502, 524, 554, 565, 566, 603, 609, 633, 655], "ζ = 1/4*": [-58, -21, -20, 17, 41, 43, 44, 60, 65, 71, 75, 83, 83, 95, 104, 113, 124, 126, 128, 136, 136, 145, 151, 156, 160, 163, 191, 192, 205, 208, 208, 221, 222, 230, 236, 238, 239, 241, 258, 259, 269, 270, 344, 351, 361, 369, 383, 388, 441, 442, 500, 502, 540, 557, 565, 566, 611, 616, 632, 645], "ζ = 1/2": [-67, -67, 26, 26, 43, 43, 52, 52, 69, 69, 76, 76, 100, 100, 118, 118, 126, 126, 144, 144, 148, 148, 161, 161, 170, 170, 180, 180, 209, 209, 213, 213, 220, 220, 235, 235, 238, 238, 255, 255, 265, 265, 343, 343, 364, 364, 388, 388, 448, 448, 501, 501, 556, 556, 565, 565, 622, 622, 634, 634]}}, "density_of_states": {"bin_width_cm-1": 40, "percent_of_modes": [5, 10, 9, 12, 7, 14, 9, 0, 4, 6, 1, 2, 3, 3, 3, 5, 1], "percent_imaginary": 4.2}, "mean_frequency_cm-1": null, "zero_point_energy_meV_per_atom": null, "vibrational_entropy_J_per_K_mol_atoms": null, "isochoric_heat_capacity_J_per_K_mol_atoms": null}, "structure": {"cell": {"a": 6.692, "b": 11.42, "c": 5.857, "beta": 104.94}, "sites": [["Ag", "2e", 0, 0.0472, 0.25], ["P", "2e", 0, 0.3805, 0.25], ["P", "4g", 0.1715, 0.2434, 0.7979], ["S", "4g", 0.2248, 0.2543, 0.4593], ["S", "4g", 0.2437, 0.3915, -0.0103], ["S", "4g", 0.2934, 0.0968, 0.9528]], "relaxed_in": "r²SCAN+rVV10", "starting_structure": "a calculated one from the Open Quantum Materials Database"}, "ground_state": {"method": "r²SCAN+rVV10", "program": "our DFT code", "energy_above_hull_meV_per_atom": 44, "magnetic_order": "none"}, "notes_on_the_results": {"notes": ["There are imaginary modes at 8 of the 8 wavevectors that were calculated. The lowest calculated mode is 93i cm⁻¹ at q = (1/2, 0, 0). It has 60% of its kinetic energy on S and 39% on P. P moves furthest. So the crystal would distort at 0 K, unless zero-point motion prevents it. Heat can make such a structure stable, which harmonic phonons can't show.", "The sums over the modes don't count as values, since they need every mode to be real. With every imaginary mode, which is 4.2% of all, taken as a real one of the same size, the sums over the zone give a mean frequency of 248 cm⁻¹, a zero-point energy of 46.2 meV per atom, and at 298 K an entropy of 30.6 and a heat capacity of 21.4 J/(K·mol of atoms). The lowest gap in the spectrum runs from 171 to 178 cm⁻¹."]}, "run_times": {"this_property": ["Our DFT code, r²SCAN+rVV10 single point, 145 runs: from 8 s (20 atoms, 64 k-points) to 76 s (40 atoms, 32 k-points) on 16 vCPUs, summing to 82 min.", "Our DFT code, r²SCAN DFPT permittivity and Born charges with their ground state (20 atoms, 40 k-points, further k-points of its own for the field's response): 16 s on 16 vCPUs (AMD EPYC).", "phonopy, phonon spectrum and thermal properties from given force constants (20 atoms): 4 s on 4 vCPUs (AMD EPYC).", "phonopy, phonon density of states from given force constants (20 atoms): 4 s on 4 vCPUs (AMD EPYC).", "phonopy, phonon dispersion from given force constants (20 atoms): 1 s on 4 vCPUs (AMD EPYC).", "Together these used 22 vCPU-hours."]}}